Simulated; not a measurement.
{"formula": "Na4NpSb3Te8", "space_group": "R-3m", "property": "Bader charges", "method": {"name": "r²SCAN+rVV10, with Bader's analysis of the density", "program": "our DFT code", "known_error": "In our tests on over 100 crystals, our DFT code's and VASP's mean charges of an element differed by 0.01 e in the median, and by about 0.3 e at most, in perchlorates, where our DFT code's match a calculation with all the electrons."}, "notes": ["Sites are numbered by element in the order of the structure's list, and are given only where an element's atoms differ by 0.05 e or more.", "A Bader charge is not an oxidation state: in a salt it's usually smaller, and in an alloy it also counts how the atoms share the space.", "Our own script averages the atoms' charges, and gives any maximum of the density on a bond between two like atoms of a non-metal or metalloid to those atoms.", "The values leave out spin–orbit coupling.", "The remaining notes are on the crystal's structure and ground state.", "A partly filled 5f shell has several states in r²SCAN, and a calculation can end in one that is up to 0.1 eV per atom above the lowest, with another gap and another ranking of the magnetic orders.", "The ground state's moments on neptunium are the spins alone, without the orbital moments that spin–orbit coupling brings. The real moments on neptunium, and their order, may be quite different, or they may vanish.", "The ground state's band edges weren't searched for again with spin–orbit coupling, so its gap with that may be too wide. The ground state's two gaps alone don't show whether spin–orbit coupling has inverted the bands.", "With moments on an open 5f shell, the gap in r²SCAN+rVV10 was typically one to two thirds of HSE06's in our tests, both without spin–orbit coupling, which may narrow them.", "With spin–orbit coupling a gap in r²SCAN+rVV10 is usually too narrow, unless the bands are inverted, so it needn't be nearer the real one than the gap without.", "r²SCAN+rVV10 can choose the wrong magnetic order, or give one to a crystal that really has none."], "values": {"mean_charges_e": {"Na": 0.85, "Np": 1.66, "Sb": 0.73, "Te": -0.9}, "charges_of_unlike_sites_e": {"Te1": -0.78, "Te2": -0.94}, "mean_basin_volumes_Å3": {"Na": 10.2, "Np": 23.6, "Sb": 25.2, "Te": 45.6}}, "structure": {"cell": {"a": 8.828, "c": 22.417}, "sites": [["Na", "3a", 0, 0, 0], ["Na", "9e", 0.5, 0, 0], ["Np", "3b", 0, 0, 0.5], ["Sb", "9d", 0.5, 0, 0.5], ["Te", "6c", 0, 0, 0.2446], ["Te", "18h", 0.1639, 0.8361, 0.0874]], "relaxed_in": "r²SCAN+rVV10", "starting_structure": "a calculated one from the Alexandria database"}, "ground_state": {"method": "r²SCAN+rVV10", "program": "our DFT code", "energy_above_hull_meV_per_atom": 7, "magnetic_order": "antiferromagnetic"}, "run_times": {"this_property": ["Our DFT code, r²SCAN+rVV10 single point with Bader charges (32 atoms, 54 k-points, spin-polarised): 5.0 min on 16 vCPUs (Intel Xeon)."]}}